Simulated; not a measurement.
{"material": "amorphous SiO₂/largely crystalline HfO₂ with an oxide layer of Ga, at 10.9×10¹⁴ cations/cm²", "family": "thinner and thicker dipole layers between amorphous silica and largely crystalline hafnia", "design": {"dopant": "Ga", "codopant": null, "share": 50, "cations": 12}, "added_cations_1e14_per_cm2": {"Ga": 10.88}, "method": "Learned potentials made this structure. NEP89 quenched the two films, and PET-MAD relaxed them, and then, with every mass set to 25 u, melted the middle of the stack at 5000 K, held it at 3200 K for 4.5 ps, cooled it to 1400 K in 9 ps and then to 100 K, and relaxed it. r²SCAN at 500 eV (PAW, Γ point, dipole correction) then relaxed it for up to 12 steps, towards 0.12 eV/Å. Atoms tagged 0 stayed where the potentials put them, and those tagged 2 moved as one body. The undoped stacks' and crystalline oxides' values were calculated beforehand in the DFT code, with the same PAW files. A threshold shift is the vacuum step of a blank, which is the same stack with a layer of HfO₂, less this stack's. The blank's layer has as many cations as this one. What HSE06 adds to the blank is taken from a blank with eight. No cell was tested for whether bonds still join the silica to the hafnia.", "check_against_measurements": "At this dose the method failed its check. With La, Al and Y, mean shifts from the blank were 0.37 V off, where predicting no shift gives 0.29, though the three came out in the measured order. From the stack with no layer, which wasn't the check's zero, they were 0.20 V off. The measured values were interpolated or scaled from other doses, and the other elements and quantities are unchecked at this one. No measured shift was compared for Ga.", "limits": "There is no silicon channel, gate metal or fixed charge, and the layer was put at the interface by hand. The potentials have no explicit long-range electrostatics. PET-MAD's energies favour large dipoles more than r²SCAN's do, so it probably exaggerates differences between layers. The slab's free faces can set its gap. The melt's height is fixed by an assumed volume for each oxide, which the added thickness mostly repeats.", "note": "This is one small glass. Its step scatters from glass to glass by 0.6 to 1.2 V, depending on the layer, so only the mean of many is a prediction. A state's shares are as the DFT code divides it among the atoms, and another division would give other shares.", "zero_of_the_shifts": "The blank only adds HfO₂ to HfO₂, which should shift nothing, yet its vacuum step lies 0.41 ± 0.05 V from that of the stack with no layer, for an unknown cause. So the zero of these shifts is unsure by about that much, and those from the blank were mostly more negative than the measured ones.", "threshold_shift_of_all_cells_V": {"mean": 0.132, "standard_error": 0.076, "cells": 128, "mean_from_the_stack_with_no_layer": 0.542}, "r2SCAN": {"vacuum_step_hafnia_less_silica_eV": -1.007, "slab_gap_eV": 3.198, "highest_filled_state_shares": {"O": 0.95, "Si": 0.0, "Hf": 0.05, "Ga": 0.0}, "lowest_empty_state_shares": {"O": 0.56, "Si": 0.02, "Hf": 0.09, "Ga": 0.33}, "threshold_shift_V": -0.707, "largest_force_left_eV_per_angstrom": 0.039, "dopants": {"Ga": {"effective_coordination_number": 3.95, "oxygen_bond_angstrom": 1.854, "share_of_its_oxygens_on_Si": 0.35, "share_of_its_oxygens_on_Hf": 0.55}}, "Si_O_Si_bridges": 42, "oxygens_on_one_Si": 12, "O_O_bonds": 0}, "structure_from_the_learned_potentials": {"cell_angstrom": [10.5, 10.5, 29.0], "elements": "O Si Si O O Si Si O O Si O O O O O O Si Si O O O O O Si O O O O O Si O O Si Si Si O O O O O Si O Si O O Si O Si O O O O O O Si Si Si O Si O Si O O O O O Si Si Si O O O O O O O Hf O O Hf Hf O Hf O Hf O O Hf O O O Hf O O Hf O Hf O O Hf O O O O Hf O O O Hf Hf O O O Hf O Hf O Hf O O O Hf O Hf O Hf O O O Hf O O Hf O O Hf O Hf O O O Hf O O O Ga O O O O O O O O O O O O Ga O Ga O Ga Ga Ga Ga Ga Ga Ga O O O Ga Ga", "tags": "011101101001001000001100111100000101100011010011010001100011010011011000122121121211212112122221111211222212211222212111211221121211122122112122111111111111111111111111111111", "positions_angstrom": [[3.617, 1.126, 7.235], [8.973, 0.948, 12.006], [6.505, 1.429, 10.619], [7.313, 0.67, 9.441], [2.63, 7.328, 5.408], [7.039, 6.031, 11.715], [2.935, 2.41, 11.327], [6.095, 4.151, 5.646], [0.13, 4.886, 10.219], [1.507, 3.139, 6.031], [9.418, 0.23, 5.862], [1.929, 8.371, 9.782], [2.141, 4.634, 5.792], [0.182, 6.115, 5.854], [6.071, 2.862, 10.021], [10.441, 2.784, 5.699], [6.279, 2.517, 5.836], [1.749, 6.162, 6.184], [7.219, 9.412, 6.714], [8.988, 1.961, 7.785], [3.802, 9.947, 13.083], [3.295, 0.005, 15.938], [2.459, 2.173, 5.134], [8.832, 9.543, 6.815], [7.504, 7.158, 12.745], [4.642, 8.5, 11.0], [8.224, 5.598, 10.712], [1.944, 6.379, 11.435], [9.32, 8.074, 6.419], [2.61, 7.685, 8.504], [4.846, 8.746, 6.175], [6.202, 2.205, 7.435], [6.778, 5.261, 6.636], [1.156, 4.966, 11.467], [9.443, 6.507, 6.79], [9.615, 1.039, 10.464], [7.478, 1.615, 11.893], [1.699, 2.822, 7.626], [9.465, 6.393, 8.422], [7.808, 2.2, 5.384], [1.178, 7.758, 11.073], [5.826, 6.325, 10.67], [3.26, 8.761, 5.952], [9.746, 1.868, 13.092], [5.09, 1.649, 5.119], [9.194, 1.832, 6.16], [3.007, 1.773, 9.809], [5.047, 9.696, 12.001], [9.324, 9.931, 8.314], [7.574, 0.413, 17.76], [3.969, 6.852, 8.818], [2.619, 8.9, 7.43], [6.53, 4.688, 8.136], [1.312, 8.734, 12.315], [10.383, 5.656, 14.222], [3.077, 2.262, 8.262], [6.088, 8.315, 7.081], [6.265, 6.781, 6.591], [9.571, 6.083, 9.985], [1.932, 1.45, 12.121], [3.602, 1.123, 5.604], [5.938, 0.224, 15.752], [8.343, 5.433, 6.291], [1.749, 6.509, 7.792], [5.285, 0.464, 11.054], [10.127, 7.426, 10.727], [5.746, 3.326, 8.513], [8.871, 0.832, 9.01], [5.127, 7.488, 9.806], [5.972, 8.356, 8.714], [3.092, 10.142, 5.102], [4.138, 3.494, 8.362], [3.818, 5.721, 16.762], [0.271, 7.844, 21.875], [0.319, 9.596, 23.83], [1.466, 9.5, 20.245], [1.685, 9.594, 22.355], [8.972, 0.228, 15.508], [3.433, 2.935, 16.091], [6.934, 2.587, 22.373], [0.255, 7.807, 19.667], [5.523, 0.842, 21.885], [10.234, 3.887, 16.478], [3.932, 3.951, 18.672], [9.526, 4.338, 23.465], [1.859, 7.576, 18.324], [8.378, 9.592, 23.895], [0.064, 4.196, 19.789], [9.059, 4.368, 18.185], [8.045, 4.337, 22.087], [9.038, 4.834, 14.803], [6.934, 6.088, 22.373], [3.121, 9.592, 23.889], [8.38, 6.091, 23.895], [1.685, 2.593, 22.352], [9.397, 7.438, 17.921], [8.048, 6.109, 18.651], [1.084, 4.325, 18.005], [0.306, 4.934, 12.852], [6.937, 9.589, 22.369], [4.239, 6.334, 19.646], [6.741, 9.407, 20.247], [5.564, 2.587, 23.846], [5.518, 4.337, 21.887], [1.684, 6.094, 22.355], [2.8, 7.844, 22.071], [9.471, 6.096, 20.052], [8.049, 7.839, 22.082], [9.524, 7.84, 23.465], [5.398, 4.539, 19.857], [4.471, 9.431, 18.303], [5.52, 7.833, 21.886], [8.379, 2.587, 23.898], [9.526, 0.841, 23.464], [5.565, 6.086, 23.846], [5.546, 8.078, 19.666], [0.268, 4.343, 21.874], [9.014, 9.327, 17.175], [9.536, 2.18, 19.293], [9.816, 9.7, 19.02], [0.321, 2.593, 23.831], [4.982, 3.922, 16.683], [6.752, 2.904, 20.196], [4.267, 4.341, 23.467], [5.563, 9.59, 23.836], [2.719, 5.628, 18.495], [1.451, 5.871, 20.165], [2.802, 0.842, 22.069], [6.565, 4.532, 18.173], [4.267, 7.84, 23.467], [6.726, 6.208, 20.209], [1.817, 0.646, 18.016], [0.548, 0.799, 19.725], [2.798, 4.346, 22.071], [0.32, 6.091, 23.832], [2.409, 9.258, 17.328], [0.273, 0.847, 21.873], [4.268, 0.84, 23.466], [0.424, 9.231, 16.551], [1.376, 2.632, 20.248], [8.051, 0.84, 22.078], [7.692, 2.61, 18.472], [3.122, 2.593, 23.882], [3.122, 6.094, 23.886], [7.888, 8.417, 15.431], [7.238, 4.628, 14.5], [2.226, 3.84, 11.244], [6.416, 5.636, 15.788], [1.078, 10.291, 14.299], [6.571, 4.786, 12.722], [2.394, 7.946, 15.519], [5.885, 3.345, 14.79], [4.93, 8.029, 15.311], [10.2, 7.253, 14.133], [4.291, 2.702, 12.184], [3.825, 5.427, 13.818], [0.644, 2.186, 15.856], [6.13, 9.517, 13.204], [3.634, 6.612, 15.138], [6.693, 7.617, 17.937], [2.008, 10.321, 12.714], [8.906, 9.93, 12.599], [2.353, 1.6, 16.465], [6.48, 7.426, 16.072], [7.847, 8.764, 13.522], [5.608, 0.273, 17.664], [10.312, 1.07, 14.59], [4.812, 4.012, 13.295], [7.477, 1.219, 15.892], [0.819, 5.22, 15.473], [5.755, 2.136, 17.625], [8.289, 2.794, 16.369], [0.805, 8.515, 14.798], [4.677, 9.799, 14.773]]}, "structure_after_r2SCAN": {"cell_angstrom": [10.5, 10.5, 29.0], "elements": "O Si Si O O Si Si O O Si O O O O O O Si Si O O O O O Si O O O O O Si O O Si Si Si O O O O O Si O Si O O Si O Si O O O O O O Si Si Si O Si O Si O O O O O Si Si Si O O O O O O O Hf O O Hf Hf O Hf O Hf O O Hf O O O Hf O O Hf O Hf O O Hf O O O O Hf O O O Hf Hf O O O Hf O Hf O Hf O O O Hf O Hf O Hf O O O Hf O O Hf O O Hf O Hf O O O Hf O O O Ga O O O O O O O O O O O O Ga O Ga O Ga Ga Ga Ga Ga Ga Ga O O O Ga Ga", "tags": "011101101001001000001100111100000101100011010011010001100011010011011000122121121211212112122221111211222212211222212111211221121211122122112122111111111111111111111111111111", "positions_angstrom": [[3.617, 1.126, 7.235], [8.925, 0.891, 11.941], [6.465, 1.361, 10.553], [7.302, 0.644, 9.377], [2.63, 7.328, 5.408], [7.068, 5.89, 11.609], [2.921, 2.313, 11.262], [6.095, 4.151, 5.646], [0.236, 4.829, 10.089], [1.507, 3.139, 6.031], [9.418, 0.23, 5.862], [1.904, 8.363, 9.779], [2.141, 4.634, 5.792], [0.182, 6.115, 5.854], [6.061, 2.828, 10.011], [10.441, 2.784, 5.699], [6.279, 2.517, 5.836], [1.749, 6.162, 6.184], [7.219, 9.412, 6.714], [8.988, 1.961, 7.785], [3.804, 9.92, 12.953], [3.285, -0.162, 15.781], [2.459, 2.173, 5.134], [8.832, 9.543, 6.815], [7.506, 7.046, 12.607], [4.627, 8.371, 10.987], [8.295, 5.426, 10.669], [2.013, 6.319, 11.359], [9.32, 8.074, 6.419], [2.61, 7.685, 8.504], [4.846, 8.746, 6.175], [6.202, 2.205, 7.435], [6.778, 5.261, 6.636], [1.248, 4.893, 11.35], [9.443, 6.507, 6.79], [9.589, 1.06, 10.428], [7.402, 1.494, 11.859], [1.699, 2.822, 7.626], [9.465, 6.393, 8.422], [7.808, 2.2, 5.384], [1.199, 7.68, 11.06], [5.896, 6.232, 10.537], [3.26, 8.761, 5.952], [9.654, 1.828, 13.033], [5.09, 1.649, 5.119], [9.194, 1.832, 6.16], [3.006, 1.674, 9.759], [5.051, 9.625, 11.896], [9.324, 9.931, 8.314], [7.543, 0.27, 17.551], [3.969, 6.852, 8.818], [2.619, 8.9, 7.43], [6.53, 4.688, 8.136], [1.356, 8.629, 12.335], [10.385, 5.545, 14.053], [3.077, 2.262, 8.262], [6.088, 8.315, 7.081], [6.265, 6.781, 6.591], [9.617, 5.986, 9.953], [1.835, 1.403, 12.009], [3.602, 1.123, 5.604], [5.914, 0.02, 15.583], [8.343, 5.433, 6.291], [1.749, 6.509, 7.792], [5.256, 0.347, 10.886], [10.154, 7.307, 10.752], [5.746, 3.326, 8.513], [8.86, 0.831, 8.984], [5.155, 7.43, 9.774], [5.972, 8.356, 8.714], [3.092, 10.142, 5.102], [4.138, 3.494, 8.362], [3.785, 5.557, 16.528], [0.21, 7.637, 21.609], [0.258, 9.388, 23.564], [1.428, 9.293, 19.965], [1.624, 9.386, 22.089], [8.913, 0.07, 15.304], [3.402, 2.762, 15.811], [6.873, 2.379, 22.107], [0.195, 7.601, 19.405], [5.462, 0.634, 21.619], [10.196, 3.755, 16.26], [3.868, 3.76, 18.417], [9.465, 4.13, 23.199], [1.793, 7.373, 18.057], [8.317, 9.384, 23.629], [0.006, 3.993, 19.539], [9.002, 4.172, 17.948], [7.984, 4.129, 21.82], [9.052, 4.69, 14.59], [6.873, 5.88, 22.107], [3.06, 9.384, 23.623], [8.319, 5.884, 23.629], [1.624, 2.385, 22.086], [9.33, 7.258, 17.689], [7.987, 5.912, 18.398], [1.039, 4.15, 17.779], [0.368, 4.814, 12.707], [6.876, 9.381, 22.102], [4.182, 6.13, 19.403], [6.685, 9.2, 19.981], [5.503, 2.38, 23.579], [5.457, 4.129, 21.621], [1.623, 5.886, 22.088], [2.739, 7.637, 21.805], [9.408, 5.895, 19.799], [7.988, 7.631, 21.815], [9.463, 7.632, 23.199], [5.335, 4.339, 19.602], [4.418, 9.241, 18.082], [5.459, 7.625, 21.62], [8.318, 2.379, 23.632], [9.465, 0.633, 23.198], [5.504, 5.878, 23.58], [5.485, 7.874, 19.412], [0.208, 4.135, 21.607], [8.974, 9.154, 16.946], [9.493, 1.994, 19.04], [9.767, 9.511, 18.786], [0.26, 2.386, 23.564], [4.936, 3.748, 16.453], [6.706, 2.705, 19.943], [4.206, 4.134, 23.201], [5.502, 9.382, 23.57], [2.665, 5.449, 18.247], [1.395, 5.685, 19.914], [2.741, 0.634, 21.803], [6.5, 4.329, 17.931], [4.206, 7.633, 23.201], [6.669, 5.999, 19.952], [1.754, 0.481, 17.783], [0.493, 0.605, 19.479], [2.737, 4.138, 21.805], [0.259, 5.884, 23.565], [2.34, 9.09, 17.128], [0.212, 0.639, 21.607], [4.208, 0.632, 23.199], [0.374, 9.053, 16.321], [1.323, 2.436, 19.99], [7.99, 0.632, 21.812], [7.642, 2.413, 18.234], [3.061, 2.385, 23.616], [3.06, 5.887, 23.62], [7.87, 8.251, 15.243], [7.265, 4.375, 14.352], [2.351, 3.799, 11.134], [6.439, 5.435, 15.594], [1.081, 10.249, 14.189], [6.574, 4.641, 12.583], [2.378, 7.818, 15.283], [5.874, 3.136, 14.597], [4.917, 7.843, 15.065], [10.172, 7.133, 13.94], [4.282, 2.49, 12.124], [3.817, 5.264, 13.621], [0.613, 2.064, 15.709], [6.154, 9.431, 13.056], [3.591, 6.464, 14.921], [6.626, 7.413, 17.693], [2.011, 10.283, 12.619], [8.925, 9.847, 12.469], [2.335, 1.438, 16.258], [6.46, 7.231, 15.826], [7.858, 8.654, 13.364], [5.564, 0.09, 17.472], [10.263, 0.962, 14.469], [4.823, 3.862, 13.141], [7.41, 1.064, 15.66], [0.806, 5.124, 15.316], [5.689, 1.951, 17.396], [8.22, 2.654, 16.09], [0.811, 8.415, 14.526], [4.637, 9.63, 14.63]]}, "run_times": ["melt and quench of 2 cells with the learned potential PET-MAD, 64 runs (174 atoms): 2,351 to 6,699 s each on 4 vCPUs (AMD EPYC, Intel Xeon).", "r²SCAN relaxation, 128 runs (174 atoms): 99 to 1,350 s each on 16 vCPUs (AMD EPYC, Intel Xeon).", "HSE06 single point, 4 runs (174 atoms): 418 to 975 s each on 16 vCPUs (AMD EPYC, Intel Xeon)."]}